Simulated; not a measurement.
{"material": "amorphous Si₄₃Al₃₄Zr₂₃ oxynitride with 11% N", "family": "silicate glasses and oxynitrides", "design": {"base": "Si", "second": "Al", "second_percent": 34, "third": "Zr", "third_percent": 23, "fourth": null, "fourth_percent": 0, "nitrogen": 11}, "nominal_atomic_percent": {"Al": 12.43, "N": 6.98, "O": 56.45, "Si": 15.72, "Zr": 8.41}, "method": "One cell of this glass, which learned potentials quenched from the melt and DFT then relaxed. One cell's values scatter about the glass's. Springs kept the hot anions from pairing. So fast a quench leaves more disorder than a real glass has, and the composition may really crystallise or unmix. VASP then calculated the cells in r²SCAN+rVV10 at one k-point, without spin. A cell counts as relaxed if no force is over 0.15 eV/Å. A learned potential proposes how the ions follow a strain or a field, and directions in which it slides are pinned. That can leave one cell's modulus a fifth too high. The moduli are Voigt's averages, an upper bound. Neighbours are counted within 1.32 times the cation's usual distance to its three nearest anions, and their means are over the cations. The mean bond length averages each kind of bond's median. The formation energy is from the elements' crystals and molecules, whose runs had their own cutoff and k-meshes, with no correction. The electrons' responses are plain r²SCAN's. The spectrum is of independent electrons on a finer mesh, with the empty bands raised by HSE06's shift. Tauc's line is fitted where α is 30,000 to 200,000 per cm, and no gap is given where it ends well below the cells' lowest transitions. The index is at 633 nm, from ε∞ in a finite field, with that spectrum's dispersion.", "check_against_measurements": {"summary": "Against measurements on dense films and bulk glasses of oxides and oxynitrides, this method's mean error, and its root-mean-square error in a change, were: density 1% low and 5% (45 cases); Young's modulus 18% low and 21% (29 cases); index 1% high and 3% (34 cases); dielectric constant κ 3% low and 37% (76 cases); Tauc gap 13% low and 23% (31 cases, and 1 with no value). Over amorphous materials of all sorts, they were 1% high and 2% for 50 bond lengths, and 1% high and 13% for 53 coordination numbers. No formation energy or thermal conductivity was compared.", "properties": {"density": {"bar": "met", "least_change_taken_as_resolved": "12%"}, "Young's modulus": {"bar": "missed, with an error in a change of 21% (23% among films), against a bar of 11% and 64% for predicting no change", "least_change_taken_as_resolved": "26%"}, "refractive index": {"bar": "missed, with an error in a change of 4.1% among films, against a bar of 3.5% and 19% for predicting no change", "least_change_taken_as_resolved": "7%"}, "dielectric constant κ": {"bar": "missed, with an error in a change of 37% (45% among films), against a bar of 15% and 90% for predicting no change", "least_change_taken_as_resolved": "45%"}, "Tauc gap": {"bar": "missed, with an error in a change of 23%, against a bar of 9% and 39% for predicting no change", "least_change_taken_as_resolved": "26%"}, "mean bond length": {"bar": "missed, with an error in a change of 2.7% among films, against a bar of 2% and 22% for predicting no change", "least_change_taken_as_resolved": "4%"}, "mean coordination number": {"bar": "missed, with an error in a change of 13% (15% among films), against a bar of 10% and 69% for predicting no change", "least_change_taken_as_resolved": "17%"}}}, "atoms_in_the_cell": {"Al": 13, "N": 7, "O": 57, "Si": 16, "Zr": 8}, "density_g_per_cm3": 3.231, "youngs_modulus_gpa": 119.413, "mean_coordination": 4.568, "mean_bond_length_angstrom": 1.841, "formation_energy_ev_per_atom": -2.965, "static_dielectric_constant": 7.705, "refractive_index": 1.735, "tauc_gap_ev": 5.303, "bulk_modulus_gpa": 88.288, "shear_modulus_gpa": 46.844, "electronic_dielectric_constant": 2.947, "hse06_gap_between_levels_at_gamma_ev": 4.393, "failures": [], "structure_from_the_learned_potential": {"cubic_cell_side_angstrom": 10.955, "positions_angstrom": {"Al": [[5.722, 2.494, 0.842], [2.701, 7.149, 1.761], [7.39, 1.357, 9.215], [1.959, 4.226, 1.091], [5.641, 7.703, 3.428], [4.96, 5.66, 1.457], [3.731, 0.345, 1.391], [0.872, 9.128, 6.299], [2.089, 2.605, 9.129], [10.657, 9.104, 9.893], [8.172, 2.699, 2.699], [6.12, 5.069, 10.035], [4.818, 5.474, 7.244]], "N": [[0.255, 5.626, 7.032], [10.024, 3.817, 5.735], [1.443, 9.217, 9.15], [5.836, 7.093, 7.25], [10.721, 5.869, 4.237], [5.281, 4.316, 8.579], [4.187, 8.483, 9.06]], "O": [[2.768, 7.836, 0.138], [1.571, 7.588, 2.979], [0.499, 5.142, 1.637], [5.322, 6.408, 10.84], [7.503, 10.902, 10.275], [8.414, 10.136, 5.881], [6.123, 1.656, 7.874], [4.348, 8.359, 4.379], [8.056, 2.707, 10.029], [10.643, 9.895, 7.296], [7.014, 7.638, 4.787], [7.741, 1.891, 5.696], [10.838, 7.829, 0.166], [3.149, 5.452, 6.745], [2.09, 3.477, 10.547], [1.848, 7.727, 6.449], [5.748, 5.852, 3.117], [3.199, 0.199, 3.104], [1.159, 3.135, 7.673], [9.093, 8.874, 9.135], [9.54, 3.68, 8.207], [8.562, 6.229, 6.211], [2.107, 6.594, 8.823], [6.784, 8.539, 10.511], [7.78, 5.275, 9.597], [5.174, 10.3, 1.085], [8.985, 6.322, 1.182], [10.748, 8.566, 4.924], [10.251, 1.202, 6.174], [8.47, 10.763, 3.076], [2.664, 0.087, 0.064], [9.9, 8.035, 2.78], [5.848, 10.901, 4.625], [3.541, 2.301, 8.142], [1.75, 3.145, 2.492], [6.089, 5.213, 5.652], [6.878, 8.771, 2.672], [4.539, 3.729, 4.055], [4.824, 9.83, 6.742], [1.975, 10.452, 5.859], [9.405, 3.837, 2.055], [5.476, 2.006, 10.125], [3.174, 5.412, 1.574], [1.473, 2.576, 4.87], [7.19, 3.73, 3.671], [1.567, 0.956, 8.752], [8.448, 0.554, 7.979], [10.058, 4.431, 10.54], [4.462, 7.544, 1.972], [6.693, 9.533, 8.157], [8.776, 9.19, 0.879], [3.701, 1.4, 5.508], [4.272, 2.017, 1.721], [10.948, 10.739, 10.536], [9.555, 2.244, 3.804], [5.836, 4.229, 0.749], [7.139, 1.709, 1.646]], "Si": [[2.562, 8.033, 9.443], [6.966, 6.633, 6.06], [8.797, 4.053, 9.587], [5.914, 4.541, 4.117], [1.491, 10.753, 9.927], [0.186, 7.461, 3.758], [9.488, 10.884, 6.931], [10.015, 5.608, 5.753], [9.933, 5.019, 1.058], [9.592, 7.847, 1.142], [9.245, 2.293, 5.423], [5.04, 2.658, 8.658], [7.668, 9.425, 9.504], [10.819, 3.992, 7.308], [5.292, 8.644, 7.795], [1.859, 6.322, 7.22]], "Zr": [[3.262, 2.255, 3.656], [0.122, 3.795, 3.59], [6.614, 0.264, 6.371], [2.017, 1.427, 6.513], [3.935, 10.149, 4.853], [8.475, 9.138, 4.033], [7.278, 10.426, 1.443], [4.905, 8.428, 0.067]]}}, "structure_relaxed_by_dft": {"cubic_cell_side_angstrom": 10.929, "positions_angstrom": {"Al": [[5.711, 2.489, 0.845], [2.7, 7.136, 1.764], [7.355, 1.357, 9.208], [1.967, 4.219, 1.098], [5.64, 7.691, 3.424], [4.956, 5.651, 1.457], [3.721, 0.339, 1.388], [0.857, 9.112, 6.266], [2.072, 2.603, 9.107], [10.624, 9.064, 9.872], [8.177, 2.679, 2.694], [6.1, 5.058, 10.002], [4.806, 5.453, 7.217]], "N": [[0.254, 5.628, 7.016], [9.998, 3.819, 5.715], [1.429, 9.197, 9.146], [5.812, 7.078, 7.244], [10.69, 5.865, 4.22], [5.259, 4.299, 8.557], [4.168, 8.485, 9.046]], "O": [[2.76, 7.817, 0.145], [1.573, 7.603, 2.974], [0.505, 5.143, 1.635], [5.296, 6.389, 10.805], [7.47, 10.863, 10.25], [8.394, 10.12, 5.876], [6.103, 1.647, 7.85], [4.332, 8.31, 4.382], [8.039, 2.705, 10.022], [10.625, 9.875, 7.281], [6.992, 7.63, 4.786], [7.714, 1.883, 5.678], [10.797, 7.775, 0.156], [3.142, 5.44, 6.706], [2.11, 3.475, 10.526], [1.839, 7.719, 6.421], [5.757, 5.845, 3.105], [3.188, 0.188, 3.095], [1.161, 3.146, 7.654], [9.077, 8.85, 9.085], [9.506, 3.66, 8.174], [8.539, 6.217, 6.21], [2.112, 6.579, 8.797], [6.763, 8.477, 10.448], [7.759, 5.274, 9.562], [5.169, 10.284, 1.084], [8.937, 6.287, 1.195], [10.702, 8.552, 4.904], [10.227, 1.213, 6.178], [8.48, 10.731, 3.066], [2.647, 0.094, 0.066], [9.867, 8.016, 2.761], [5.829, 10.848, 4.593], [3.522, 2.267, 8.128], [1.755, 3.137, 2.488], [6.077, 5.201, 5.642], [6.873, 8.752, 2.664], [4.567, 3.704, 4.036], [4.793, 9.812, 6.726], [1.958, 10.426, 5.818], [9.406, 3.804, 2.036], [5.477, 1.988, 10.1], [3.176, 5.403, 1.583], [1.48, 2.573, 4.865], [7.23, 3.746, 3.669], [1.523, 0.962, 8.742], [8.43, 0.57, 7.982], [10.046, 4.436, 10.496], [4.459, 7.533, 1.972], [6.681, 9.519, 8.115], [8.738, 9.152, 0.847], [3.704, 1.387, 5.502], [4.258, 2.013, 1.712], [10.892, 10.698, 10.532], [9.555, 2.221, 3.798], [5.829, 4.221, 0.748], [7.119, 1.707, 1.654]], "Si": [[2.552, 8.02, 9.426], [6.947, 6.625, 6.063], [8.775, 4.047, 9.556], [5.932, 4.533, 4.104], [1.462, 10.731, 9.916], [0.181, 7.447, 3.736], [9.464, 10.866, 6.936], [9.991, 5.61, 5.737], [9.915, 5.003, 1.049], [9.546, 7.812, 1.131], [9.221, 2.295, 5.413], [5.02, 2.645, 8.636], [7.651, 9.394, 9.471], [10.79, 3.995, 7.289], [5.272, 8.631, 7.78], [1.856, 6.313, 7.194]], "Zr": [[3.262, 2.245, 3.653], [0.127, 3.784, 3.58], [6.583, 0.259, 6.349], [2.002, 1.425, 6.501], [3.905, 10.105, 4.841], [8.469, 9.11, 4.044], [7.271, 10.412, 1.452], [4.899, 8.406, 0.071]]}}, "run_times": ["melt and quench on the learned potential PET-MAD-S 1.6 (with VASP's single points, to correct its pressure), 6 runs (98 to 104 atoms): 8,809 to 10,772 s each on 4 vCPUs (AMD EPYC).", "r²SCAN+rVV10 relaxation in VASP, 6 runs (98 to 104 atoms): 280 to 660 s each on 16 vCPUs (AMD EPYC, Intel Xeon).", "r²SCAN response to a field in VASP, 4 runs (99 to 104 atoms): 673 to 2,605 s each on 16 vCPUs (AMD EPYC, Intel Xeon).", "r²SCAN+rVV10 force constants in VASP, 4 runs (99 to 104 atoms): 432 to 599 s each on 16 vCPUs (AMD EPYC).", "r²SCAN+rVV10 elastic constants in VASP, 6 runs (98 to 104 atoms): 692 to 1,180 s each on 16 vCPUs (AMD EPYC).", "HSE06 levels in VASP, 4 runs (99 to 104 atoms): 117 to 202 s each on 16 vCPUs (AMD EPYC, Intel Xeon).", "r²SCAN optical spectrum in VASP, 4 runs (99 to 104 atoms): 484 to 988 s each on 16 vCPUs (AMD EPYC, Intel Xeon)."]}